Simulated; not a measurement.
{"fragment": "CH3C(O)NC", "formula": "C3H3NO", "face": "Ni(111)", "about": "Part of a network of reactions for the thermal atomic layer deposition of Ni on itself. The slab was cut from the crystal at rev-vdW-DF2's lattice (a = 3.497 Å), and is 6.1 Å thick, with its lowest 50% of atoms held. It's a magnet in rev-vdW-DF2, with up to 0.7 μB on an atom, and the learned potentials that proposed its structures take no spin. In rev-vdW-DF2's tests of this slab with Cl, CO and an adatom, a finer k-mesh than the energies' moved an energy of adsorption by up to 0.01 eV (0.8%), a wider cell (where the site was the same) by 0.007 eV (0.4%), and more held layers by 0.01 eV (0.6%), where the percentages are of those energies' mean size. r²SCAN+rVV10 makes the clean slab a stronger magnet than rev-vdW-DF2 does (0.81 μB an atom against 0.65), and can stand apart on it: counted from CH₄ and H₂, it puts a C atom 0.48 eV higher, against at most 0.13 on the pure metals without spin.", "method": "Plane-wave PAW DFT. rev-vdW-DF2 made the structures and vibrations, from starts that learned potentials proposed, and r²SCAN+rVV10, optB88-vdW and RPBE are single points on those structures. optB88-vdW is close kin to rev-vdW-DF2, so their agreement shows little, and RPBE has no dispersion, so it binds large fragments too weakly. A star marks what is adsorbed. Each fragment is alone in its cell on a clean face, where a film that grows is crowded and rough. Energies are electronic, with no zero-point energy unless they say so. The slab is Ni64, with its lowest 32 atoms held, in a cell of 0.85 nm² by 25 Å, with a dipole correction. Its k-mesh is 2×2 shifted for structures and 3×3 shifted for energies, which are extrapolated from a Gaussian smearing of 0.2 eV. Each energy had a search for lower electronic states. rev-vdW-DF2's also tested for a magnet, and the other methods have spin only where it found one. Free molecules and solids were relaxed in rev-vdW-DF2 too, in cells and meshes of their own, and each method has one cutoff for them and the slab. Atoms count as bonded within 1.22 times the sum of their covalent radii plus 0.1 Å, and hollows of different stacking aren't told apart. Wavenumbers are with the slab held still, so by the reduced mass the stretch of a bond to one of its atoms is too low, by up to about half where that atom is much the lighter.", "search": "The learned potential PET-MAD relaxed 112 starts, which were made by docking it at random sites. It then tried 96 changes to the lowest. Another learned potential relaxed 144 more starts. DFT relaxed 3 of the proposed structures.", "known_errors": ["Against 9 binding energies of H, O and small molecules on Ru, Rh and Ir, derived from measurements, the mean absolute error was 0.33 eV (29% of the mean size) in rev-vdW-DF2, 0.49 (43%) in r²SCAN+rVV10, 0.33 (29%) in optB88-vdW and 0.29 (25%) in RPBE. In rev-vdW-DF2, all of them were too strong. RPBE's error is mostly that of NH₃ and two alkanes, which it binds too weakly or not at all. In rev-vdW-DF2, 7 differences between them of over 0.2 eV (0.61 on average) were 25% off, and 100% had the right sign. So rev-vdW-DF2 missed our pass mark (0.2 eV and 25%, with differences under 50% off and 85% right in sign). Trends between faces are barely tested. No measured case had a halogen, a precursor or a large ligand, or was on Mo or a compound.", "A random 75 early fragments were searched again, about three times as hard and from another seed. In rev-vdW-DF2 that found a state over 0.1 eV lower (3% of a mean formation energy) in 6 of them, by at most 0.8 eV. The larger ones among them had had about 50 to 65 starts on PET-MAD, where later ones have 112."], "formation_energy_eV": {"reaction": "3 CH4(g) + NH3(g) + H2O(g) → CH3C(O)NC* + 7 H2(g)", "rev-vdW-DF2": 3.42, "r²SCAN+rVV10": 3.93, "optB88-vdW": 3.3, "RPBE": 4.79, "range": "1.49 eV, 39% of their mean size (0.63 eV without RPBE)", "signs": "agree"}, "in_rev-vdW-DF2": {"bonded": "C to 3 Ni; O to 1 Ni", "bonds_to_the_slab_Å": {"C1–Ni(s)": [1.88, 1.89, 1.89], "O8–Ni(s)": [1.94]}, "own_bonds_Å": {"C1–N2": 1.29, "N2–C3": 1.35, "C3–C4": 1.5, "C4–H5": 1.1, "C4–H6": 1.1, "C4–H7": 1.1, "C3–O8": 1.27}, "bader_charge_e": -0.63, "bader_charges_e": {"C1": 0.26, "N2": -1.21, "C3": 1.28, "C4": 0.03, "H5": 0.04, "H6": 0.04, "H7": 0.04, "O8": -1.1}, "work_function_eV": {"clean": 5.33, "with_it": 4.69}, "d_band_centre_of_the_bonded_atoms_when_clean_eV": -1.46, "moment_of_the_cell_μB": {"clean": 41.45, "with_it": 40.06}, "largest_move_of_a_slab_atom_Å": 0.18, "wavenumbers_cm-1": "54 59 125 139 187 218 286 385 441 525 564 641 871 997 1007 1269 1345 1372 1422 1426 1482 2953 3024 3069", "poses_and_their_eV_above_it_on_the_structures_mesh": [["C to 3 Ni; O to 1 Ni", 0.0], ["C to 3 Ni; O to 1 Ni", 0.02], ["C to 3 Ni; O to 1 Ni", 0.24]], "structure_Å": "C1 0.00 0.00 1.25; N2 0.32 0.19 2.48; C3 1.43 0.84 2.90; C4 1.63 1.01 4.37; H5 1.17 1.97 4.67; H6 1.13 0.21 4.93; H7 2.69 1.06 4.61; O8 2.31 1.33 2.12; Ni(s) 1.15 -0.81 -0.01; Ni(s) -0.13 1.40 -0.01; Ni(s) -1.32 -0.76 0.14; Ni(s) 2.38 1.37 0.18"}, "run_times": ["a search for a fragment's poses with the learned potential PET-MAD (72 atoms): 823 s on 16 vCPUs (AMD EPYC).", "relaxations with a learned potential, and not DFT (72 atoms): 35 s on one shared H100.", "rev-vdW-DF2 relaxation of a slab, 4 runs (64 to 72 atoms): 78 to 726 s each on 16 vCPUs (AMD EPYC, Intel Xeon).", "rev-vdW-DF2 single point on a slab, with a search for lower electronic states, 3 runs (64 to 72 atoms): 123 to 583 s each on 16 vCPUs (AMD EPYC, Intel Xeon).", "r²SCAN+rVV10 single point on a slab, with a search for lower electronic states, 2 runs (64 to 72 atoms): 521 to 859 s each on 16 vCPUs (AMD EPYC).", "optB88-vdW single point on a slab, with a search for lower electronic states, 2 runs (64 to 72 atoms): 354 to 463 s each on 16 vCPUs (Intel Xeon).", "RPBE single point on a slab, with a search for lower electronic states, 2 runs (64 to 72 atoms): 124 to 187 s each on 16 vCPUs (AMD EPYC, Intel Xeon).", "rev-vdW-DF2 force constants of an adsorbate by finite differences in the DFT code, 2 runs (72 atoms): 497 to 1,148 s each on 16 vCPUs (AMD EPYC, Intel Xeon)."]}